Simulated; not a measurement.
{"formula": "K3WF7", "space_group": "Cm", "property": "band gap", "method": {"name": "HSE06, without phonons or spin–orbit coupling", "program": "dft", "known_error": "In our one test on a magnet of a 4d or 5d metal HSE06's gap was about 2 eV wider than the measured one, and in 44 magnetic insulators of 3d metals it missed by 0.7 eV on average."}, "notes": ["The least direct gap is taken within one spin.", "Excitations within a partly filled d shell can absorb light far below this gap.", "Spin–orbit coupling, which is left out, may change this gap.", "An atomic sphere holds only a third to three quarters of a 4d or 5d ion's spin.", "Coordinates of k are in the reciprocal axes of the conventional cell.", "The remaining notes are on the crystal's structure and ground state.", "The gap in r²SCAN+U may be too narrow, but a U on Mo or W can also open a gap in a crystal that is really a metal.", "The magnetic orders were compared without spin–orbit coupling, which is strong on W, and can change which is lowest.", "r²SCAN+U can choose the wrong magnetic order, or give one to a crystal that really has none."], "caution": "The crystal's structure or ground state is in some doubt; see the notes after the results.", "structure": {"cell": {"a": 8.725, "b": 8.435, "c": 6.494, "beta": 128.79}, "sites": [["K", "2a", 0, 0, 0], ["K", "4b", 0.0008, 0.2663, 0.4492], ["W", "2a", 0.4608, 0, 0.9032], ["F", "2a", 0.1906, 0, 0.526], ["F", "2a", 0.3105, 0, 0.0497], ["F", "2a", 0.6285, 0, 0.782], ["F", "4b", 0.1512, 0.3556, 0.2094], ["F", "4b", 0.3935, 0.2264, 0.7639]], "relaxed_in": "r²SCAN+U (U = 3 eV on W)", "starting_structure": "a calculated one from the Alexandria database"}, "values": {"band_gap_eV": 3.82, "gap_type": "indirect", "valence_top_at": "zone-boundary point k = (0, 1, 0)", "conduction_bottom_at": "Γ", "least_direct_gap_eV": 3.87, "least_direct_gap_at": "Γ", "band_gap_with_spin_orbit_eV": null, "sizes_of_the_largest_moments_within_atomic_spheres_μB": {"W": 0.99}}, "ground_state": {"method": "r²SCAN+U", "program": "dft", "energy_above_hull_meV_per_atom": 0, "band_gap_eV": 3.92, "band_gap_with_spin_orbit_eV": 3.82, "magnetic_order": "ferromagnetic", "kind_of_order_is_decided_in_this_method": false}, "notes_on_the_results": {"notes": ["Both edges belong to the majority spin.", "HSE06 with spin–orbit coupling isn't set up here for magnets. The change that the coupling makes in r²SCAN+U would leave a gap of 3.71 eV, but what it does to this partly filled shell there needn't hold in HSE06.", "The remaining notes are on the crystal's structure and ground state.", "The lowest calculated mixture of competing phases rests on the fitted energy of W, with which that metal's compounds are usually off by 0.1 eV for each of its atoms, and seldom by over 0.3. Alloys and other metal-rich compounds of W are left out in r²SCAN+U, and one of them might lower the mixture.", "The magnetic order is undecided, since the lowest states are too close to rank with confidence.", "The gap depends on the order: in r²SCAN+U and on the same k-points, another state, with opposed spins and no net moment, has a gap that is 0.10 eV wider."]}, "run_times": {"this_property": ["HSE06 single point with band energies, 2 runs (11 atoms, 3×3×3 k-mesh, bands at 7 k-points, spin-polarised): 17 to 18 s each on 16 vCPUs (AMD EPYC).", "PBEsol+U single point, 2 runs (11 atoms, 16 k-points, spin-polarised): 10 to 13 s each on 4 vCPUs (Intel Xeon).", "PBEsol+U search for the lowest filling of the orbitals (11 atoms, 16 k-points, spin-polarised, light settings): 25 s on 4 vCPUs (Intel Xeon).", "Together these used 13 vCPU-minutes."]}}